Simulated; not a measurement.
{"formula": "V4AlC2Sb", "space_group": "P-6m2", "property": "plasma frequency and Fermi velocity", "method": {"name": "r²SCAN", "program": "The DFT code and BoltzTraP2 26.3.1", "known_error": "In our tests on 28 metals, its plasma frequencies missed the measured ones by 13% in the median and were mostly too high, most of all in the magnets Fe and FeSn, at 1.7 and 2.6 times the measured."}, "notes": ["BoltzTraP2 interpolated the bands from 1216 irreducible k-points. The sums over the Fermi surface are at 300 K, without spin–orbit coupling. The plasma frequency is Drude's, unscreened. All electrons are taken to have one mean free path λ, which isn't calculated. Correlations that make electrons heavier are left out.", "These are the figures of the magnetic order that is given, and can change much with that order."], "caution": "The crystal's structure or ground state is in some doubt; see the notes after the results.", "values": {"plasma_frequency_eV": 3.12, "rms_fermi_velocity_1e5_m_per_s": 2.86, "resistivity_times_mean_free_path_1e-16_ohm_m2": 15.8, "lowest_plasma_frequency_eV": 1.55, "highest_plasma_frequency_eV": 3.66, "resistivity_times_mean_free_path_along_best_axis_1e-16_ohm_m2": 11.8, "resistivity_times_mean_free_path_along_worst_axis_1e-16_ohm_m2": 47.6}, "structure": {"cell": {"a": 3.035, "c": 12.778}, "sites": [["V", "2g", 0, 0, 0.3293], ["V", "2h", "1/3", "2/3", 0.1654], ["Al", "1a", 0, 0, 0], ["C", "2i", "2/3", "1/3", 0.2472], ["Sb", "1d", "1/3", "2/3", 0.5]], "relaxed_in": "r²SCAN", "starting_structure": "a calculated one from the Open Quantum Materials Database"}, "ground_state": {"method": "r²SCAN", "program": "dft", "energy_above_hull_meV_per_atom": 129, "magnetic_order": "antiferromagnetic", "kind_of_order_is_decided_in_this_method": false}, "notes_on_the_results": {"notes": ["The plasma frequency is 3.66 eV in the ab plane and 1.55 along c, with a root mean square of 3.12. On their own k-mesh, these sums have 0.58 states per eV and atom at the Fermi level.", "The resistivity times λ is 11.8 × 10⁻¹⁶ Ω m² in the ab plane and 47.6 along c, with a harmonic mean of 15.8.", "The remaining notes are on the crystal's structure and ground state.", "The magnetic order is undecided, since the lowest states are too close to rank with confidence. DFT often gives a metal weak moments that the real one lacks, so this one's may not be real."]}, "run_times": {"this_property": ["r²SCAN single point with band energies, 8 runs (16 atoms, 512 k-points, spin-polarised): from 28 s (bands at 80 k-points) to 3.0 min (bands at 196 k-points) on 16 vCPUs, summing to 11 min.", "BoltzTraP2, band interpolation and Boltzmann transport, 4 runs (16 atoms, 20 bands): from 6 s (196 irreducible k-points) to 17 s (1,216 irreducible k-points) on 4 vCPUs (AMD EPYC), summing to 40 s.", "Together these used 2.9 vCPU-hours."]}}